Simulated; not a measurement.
{"formula": "Sr3Ca4Sn3N2", "space_group": "Cmmm", "property": "relaxed structure and formation energy", "method": {"name": "r²SCAN", "program": "dft", "known_error": "On alloys and other crystals with few anions or none in our tests, it missed measured formation enthalpies by 0.05 eV per atom and volumes by 1.5% on average. Its competing phases and elements may have used any of our builds. Put on one zero, their energies agreed within 0.13 meV per atom in nine of ten, but about one magnetic run in fifty ended in another state."}, "notes": ["A learned potential took the relaxation's first steps, and DFT finished it. No distortion of lower symmetry was looked for, except any that an order of spins or orbitals brings, so the crystal may be unstable against one.", "The values with spin–orbit coupling rest on a further run, with no atom moved. All the others leave it out.", "The hull is built from a list of measured and predicted phases of these elements, in the same method. Most of those were relaxed by a learned potential and then loosely by DFT, which in a few left the potential's cell as it was.", "The states at the Fermi level are averaged over about 0.1 eV.", "A label such as Sr1 counts that element's sites, in the structure's order.", "The formation energy is relative to fcc Sr (ferromagnetic in r²SCAN, unlike the real metal; the moments lower that metal by about 8 meV per Sr atom), fcc Ca, grey Sn and N₂ molecules.", "Our list of phases has no other structure of this formula, so none was compared."], "structure": {"cell": {"a": 4.87, "b": 25.689, "c": 5.04}, "sites": [["Sr", "2a", 0, 0, 0], ["Sr", "4i", 0, 0.1971, 0], ["Ca", "4i", 0, 0.4037, 0], ["Ca", "4j", 0, 0.0924, 0.5], ["Sn", "2c", 0.5, 0, 0.5], ["Sn", "4j", 0, 0.2902, 0.5], ["N", "4i", 0, 0.1024, 0]], "relaxed_in": "r²SCAN", "before_relaxation": {"source": "a calculated one from the Open Quantum Materials Database", "space_group": "Cmmm", "cell": {"a": 4.891, "b": 25.644, "c": 5.041}, "sites": [["Sr", "2a", 0, 0, 0], ["Sr", "4i", 0, 0.1978, 0], ["Ca", "4i", 0, 0.4026, 0], ["Ca", "4j", 0, 0.0939, 0.5], ["Sn", "2c", 0.5, 0, 0.5], ["Sn", "4j", 0, 0.2915, 0.5], ["N", "4i", 0, 0.1027, 0]]}}, "values": {"formation_energy_eV_per_atom": -0.872, "energy_above_hull_meV_per_atom": 20, "cohesive_energy_eV_per_atom": 3.63, "band_gap_eV": 0.0, "states_at_fermi_level_per_eV_per_atom": 0.14, "unenhanced_sommerfeld_coefficient_mJ_per_K2_per_mol_of_atoms": 0.33, "density_g_per_cm3": 4.25, "volume_Å3_per_atom": 26.27, "magnetic_order": "none", "formation_energy_with_spin_orbit_eV_per_atom": -0.873, "band_gap_with_spin_orbit_eV": 0.0, "states_at_fermi_level_with_spin_orbit_per_eV_per_atom": 0.14, "dimensions_of_bonding": 3, "is_polar": false, "nearest_neighbours_Å": {"Sr–N": 2.43, "Ca–N": 2.44, "Sn–Sn": 3.19, "Ca–Sn": 3.4}, "neighbours": {"Sr1": "2 N at 2.63 Å (180° apart), 8 Ca (4 at 3.46 and 4 at 3.47 Å) and 4 Sn at 3.50 Å", "Sr2": "1 N at 2.43 Å and 6 Sn (2 at 3.47 and 4 at 3.52 Å)", "Ca1": "2 N at 2.44 Å (173° apart), 4 Sr (2 at 3.47 and 2 at 3.55 Å), 4 Ca at 3.51 Å and 4 Sn (2 at 3.53 and 2 at 3.85 Å)", "Ca2": "2 N at 2.53 Å (168° apart), 4 Sn (2 at 3.40 and 2 at 3.88 Å), 4 Sr (2 at 3.46 and 2 at 3.69 Å) and 4 Ca at 3.51 Å", "Sn1": "8 Ca (4 at 3.40 and 4 at 3.53 Å) and 4 Sr at 3.50 Å [cuboctahedron]", "Sn2": "2 Sn at 3.19 Å, 6 Sr (2 at 3.47 and 4 at 3.52 Å) and 4 Ca (2 at 3.85 and 2 at 3.88 Å)", "N": "2 Sr at 2.43 and 2.63 Å and 4 Ca (2 at 2.44 and 2 at 2.53 Å) [NSr₂Ca₄ octahedron, angles 84 to 96°]"}, "shortest_distances_of_other_pairs_Å": {"Sr–Sr": 3.65}, "lowest_mixture_of_other_formulas": [{"formula": "Ca7Sn3N2", "space_group": "Cmmm", "share_of_atoms": 0.571, "formation_energy_eV_per_atom": -0.953, "structure_is_from": "Alexandria"}, {"formula": "Sr7Sn3N2", "space_group": "Pmna", "share_of_atoms": 0.429, "formation_energy_eV_per_atom": -0.811, "structure_is_from": "OQMD"}], "energy_above_that_mixture_meV_per_atom": 20}, "notes_on_the_results": {"notes": ["No moments survive from a start with parallel spins.", "It has no gap, as the valence and conduction bands overlap, by at least 0.54 eV.", "With spin–orbit coupling it has no gap, as the valence and conduction bands overlap by at least 0.49 eV. Without it there is none, as they overlap by at least 0.54 eV. The two overlaps come from different k-points, so a change in them needn't all be the coupling's."]}, "run_times": {"relaxation_and_ground_state": ["The learned potential PET-MAD, first guess at the structure, which DFT may not use (12 atoms): 13 s on 4 vCPUs (AMD EPYC).", "r²SCAN single point, 3 runs (12 atoms): from 16 s (100 k-points, light settings) to 45 s (30 k-points, spin-polarised) on 4 vCPUs (Intel Xeon), summing to 96 s.", "r²SCAN single point (12 atoms, 280 k-points): 13 s on 16 vCPUs (Intel Xeon).", "r²SCAN relaxation (12 atoms, 160 k-points, 7 steps): 29 s on 16 vCPUs (Intel Xeon).", "r²SCAN single point with band energies, 3 runs (12 atoms, 160 k-points): from 27 s (bands at 29 k-points) to 35 s (bands at 150 k-points) on 16 vCPUs (Intel Xeon), summing to 91 s.", "r²SCAN single point with band energies (12 atoms, 160 k-points, bands at 17 k-points): 47 s on 4 vCPUs (Intel Xeon).", "r²SCAN single point with density of states (12 atoms, 72 k-points, 576-point k-mesh for the density of states): 19 s on 16 vCPUs (Intel Xeon).", "r²SCAN+SOC single point with density of states (12 atoms, 72 k-points, 576-point k-mesh for the density of states): 58 s on 16 vCPUs (Intel Xeon).", "r²SCAN+SOC single point with band energies (12 atoms, 72 k-points, bands at 14 k-points): 44 s on 16 vCPUs (Intel Xeon).", "Together these used 78 vCPU-minutes."]}}